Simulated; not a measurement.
{"material": "amorphous SiO₂/largely crystalline HfO₂ with an oxide layer of 75% Y and 25% Ge", "family": "dipole layers between amorphous silica and largely crystalline hafnia", "design": {"dopant": "Y", "codopant": "Ge", "share": 25}, "added_cations_1e14_per_cm2": {"Ge": 1.81, "Y": 5.44}, "method": "Learned potentials made this structure. NEP89 quenched the two films, and PET-MAD relaxed them, and then, with every mass set to 25 u, melted the middle of the stack at 5000 K, held it at 3200 K for 4.5 ps, cooled it to 1400 K in 9 ps and then to 100 K, and relaxed it. r²SCAN at 500 eV (PAW, Γ point, dipole correction) then relaxed it for up to 12 steps, towards 0.12 eV/Å. Atoms tagged 0 stayed where the potentials put them, and those tagged 2 moved as one body. The undoped stacks' and crystalline oxides' values were calculated beforehand in the DFT code, with the same PAW files. A threshold shift is the vacuum step of a blank, which is the same stack with a layer of HfO₂, less this stack's.", "check_against_measurements": "This method missed its check: for six elements, differences between mean shifts were 0.32 V off, where 0.25 was allowed and predicting no change gives 0.44. That supports a large change's direction, and not its size. The other quantities are unchecked. No measured shift was compared for Ge. Measured with Y alone, in other stacks: −0.14 V for 0.1 nm of its oxide, and −0.22 V for 0.7 nm (Zheng et al., IEEE Transactions on Electron Devices, 2022).", "limits": "There is no silicon channel, gate metal or fixed charge, and the layer was put at the interface by hand. The potentials have no explicit long-range electrostatics. PET-MAD's energies favour large dipoles more than r²SCAN's do, so it probably exaggerates differences between layers. The slab's free faces can set its gap. The melt's height is fixed by an assumed volume for each oxide, which the added thickness mostly repeats.", "note": "This is one small glass. Its step scatters from glass to glass by 0.6 to 1.2 V, depending on the layer, so only the mean of many is a prediction. A state's shares are as the DFT code divides it among the atoms, and another division would give other shares.", "zero_of_the_shifts": "The blank only adds HfO₂ to HfO₂, which should shift nothing, yet its vacuum step lies 0.26 ± 0.05 V from that of the stack with no layer, for an unknown cause. So the zero of these shifts is unsure by about that much, and those from the blank were mostly more negative than the measured ones.", "threshold_shift_of_all_cells_V": {"mean": -0.322, "standard_error": 0.075, "cells": 128, "mean_from_the_stack_with_no_layer": -0.057}, "r2SCAN": {"vacuum_step_hafnia_less_silica_eV": -1.59, "slab_gap_eV": 3.85, "highest_filled_state_shares": {"O": 0.95, "Si": 0.04, "Hf": 0.0, "Y": 0.01, "Ge": 0.0}, "lowest_empty_state_shares": {"O": 0.4, "Si": 0.0, "Hf": 0.6, "Y": 0.0, "Ge": 0.0}, "threshold_shift_V": 1.042, "largest_force_left_eV_per_angstrom": 0.08, "dopants": {"Ge": {"effective_coordination_number": 3.75, "oxygen_bond_angstrom": 1.754, "share_of_its_oxygens_on_Si": 0.12, "share_of_its_oxygens_on_Hf": 0.5}, "Y": {"effective_coordination_number": 4.8, "oxygen_bond_angstrom": 2.242, "share_of_its_oxygens_on_Si": 0.56, "share_of_its_oxygens_on_Hf": 0.36}}, "Si_O_Si_bridges": 41, "oxygens_on_one_Si": 14, "O_O_bonds": 0}, "structure_from_the_learned_potentials": {"cell_angstrom": [10.5, 10.5, 29.0], "elements": "O O Si Si O O O O O Si O O O Si Si Si O O Si O Si O O Si O Si O Si O O O O O O O Si Si O Si O Si Si Si O O O Si Si O Si O O O O Si O O Si O O O O O O Si O O O O O Si O Hf O O O O Hf Hf Hf O O O O O Hf O Hf O Hf O O O O Hf Hf O O Hf O O O Hf Hf Hf O O O O Hf O O Hf O O Hf Hf O O O O O O O O Hf O Hf O O O O Hf O O O Hf Hf O Hf O O Hf O Y Y O O Ge O O Y Y Ge O Y O O Y O O O O O O", "tags": "010111000101001111101011001110110110000000100001010000011011101101010011221212221111212121112222121211121222112221121122122111121112122122211212111111111111111111111", "positions_angstrom": [[4.548, 9.423, 6.175], [9.934, 3.52, 9.192], [1.286, 8.733, 8.784], [0.415, 2.338, 9.662], [7.415, 7.386, 16.369], [4.025, 1.973, 11.025], [8.358, 1.677, 8.345], [8.595, 7.397, 7.638], [8.01, 4.345, 7.45], [3.907, 5.823, 10.015], [7.079, 8.586, 5.685], [10.203, 1.276, 10.698], [4.397, 6.359, 8.562], [4.321, 5.8, 7.065], [3.699, 8.245, 11.843], [3.523, 0.684, 11.952], [8.923, 8.526, 10.169], [7.724, 3.757, 10.674], [8.269, 5.12, 11.245], [0.946, 1.65, 8.327], [9.339, 7.302, 9.166], [2.76, 8.645, 8.096], [6.257, 1.277, 9.713], [6.43, 8.718, 16.546], [8.089, 6.135, 5.459], [7.242, 4.876, 6.106], [7.115, 6.046, 11.92], [3.329, 2.728, 9.706], [3.998, 9.768, 11.299], [6.336, 0.711, 5.203], [3.182, 7.159, 10.697], [3.402, 4.338, 9.623], [6.229, 2.314, 7.242], [2.78, 8.442, 13.152], [7.393, 2.755, 13.408], [0.662, 1.818, 6.716], [0.393, 9.435, 6.109], [3.767, 2.085, 8.177], [6.037, 2.273, 5.645], [2.039, 2.406, 6.14], [8.977, 3.139, 7.914], [6.831, 1.205, 8.243], [0.679, 0.03, 11.273], [0.237, 0.528, 5.81], [6.647, 10.227, 7.622], [4.456, 2.57, 5.504], [3.451, 2.866, 6.759], [8.776, 8.993, 11.778], [1.895, 8.942, 5.667], [8.396, 3.891, 13.907], [9.952, 2.892, 6.631], [6.951, 3.549, 5.133], [3.434, 4.455, 7.042], [9.718, 8.455, 5.516], [8.378, 7.651, 6.051], [4.04, 0.954, 13.489], [1.81, 2.711, 10.31], [3.227, 8.516, 6.522], [10.265, 9.626, 12.185], [9.114, 4.781, 12.684], [1.897, 0.683, 12.102], [3.613, 6.975, 6.195], [7.729, 10.175, 11.877], [4.821, 5.295, 11.244], [6.135, 9.835, 6.124], [8.994, 5.98, 10.056], [0.512, 7.299, 8.96], [5.208, 5.358, 13.778], [0.296, 9.447, 7.722], [5.799, 5.492, 6.499], [5.612, 6.116, 12.385], [1.362, 9.667, 10.088], [1.469, 0.176, 22.337], [5.304, 8.93, 21.858], [8.632, 8.94, 18.406], [0.1, 0.179, 23.81], [1.249, 7.208, 20.095], [9.306, 1.925, 23.437], [1.468, 7.176, 22.336], [9.306, 8.924, 23.44], [3.548, 1.925, 18.048], [6.483, 5.325, 18.1], [3.922, 0.318, 20.02], [7.028, 10.208, 16.559], [5.349, 7.178, 23.816], [7.829, 7.063, 18.582], [8.161, 0.175, 23.866], [5.107, 5.528, 19.681], [2.581, 1.926, 22.054], [0.036, 5.363, 19.683], [3.94, 3.88, 19.488], [9.178, 0.326, 19.885], [0.101, 7.178, 23.811], [8.16, 3.676, 23.864], [4.053, 8.924, 23.441], [6.717, 7.176, 22.342], [3.983, 5.852, 17.729], [0.053, 5.431, 21.853], [2.443, 0.286, 18.582], [7.829, 1.926, 22.054], [2.264, 7.832, 16.242], [6.418, 2.055, 18.319], [7.75, 3.7, 18.584], [1.468, 3.676, 22.336], [4.95, 8.999, 19.77], [8.16, 7.175, 23.867], [5.349, 0.177, 23.815], [7.83, 5.427, 22.053], [1.412, 3.402, 16.223], [4.95, 2.086, 19.683], [7.831, 8.925, 22.054], [5.349, 3.677, 23.816], [4.053, 5.425, 23.442], [1.503, 5.397, 18.214], [1.138, 3.639, 20.227], [4.054, 1.924, 23.443], [7.676, 0.327, 18.43], [6.53, 7.092, 20.191], [0.054, 8.93, 21.854], [5.303, 5.43, 21.859], [3.926, 7.187, 19.927], [0.1, 3.677, 23.809], [2.908, 3.676, 23.864], [6.073, 8.455, 18.146], [8.885, 2.015, 17.806], [10.364, 1.999, 19.795], [6.427, 3.766, 20.2], [6.718, 0.175, 22.343], [6.449, 0.046, 20.049], [9.273, 7.104, 20.002], [9.133, 3.621, 19.984], [2.909, 0.175, 23.865], [2.52, 7.216, 18.379], [0.053, 1.93, 21.852], [2.582, 8.926, 22.05], [1.22, 0.145, 20.22], [9.305, 5.425, 23.438], [6.717, 3.676, 22.342], [5.302, 1.931, 21.858], [2.975, 3.932, 17.554], [0.926, 8.976, 18.173], [2.908, 7.175, 23.864], [10.168, 8.95, 19.804], [2.581, 5.426, 22.052], [9.032, 6.938, 14.667], [4.148, 3.324, 13.836], [5.187, 8.33, 15.595], [0.935, 1.624, 18.152], [0.872, 4.278, 14.718], [9.823, 3.214, 14.623], [0.365, 5.867, 14.965], [0.025, 1.705, 16.243], [3.447, 9.426, 14.839], [0.879, 8.896, 16.36], [2.14, 3.844, 13.635], [5.648, 5.739, 15.926], [8.627, 7.848, 12.876], [9.867, 8.804, 15.637], [7.574, 1.71, 11.31], [5.126, 7.656, 12.393], [7.754, 4.945, 15.008], [3.52, 9.092, 18.253], [4.249, 3.918, 15.954], [9.02, 5.37, 18.182], [1.669, 0.0, 16.055]]}, "structure_after_r2SCAN": {"cell_angstrom": [10.5, 10.5, 29.0], "elements": "O O Si Si O O O O O Si O O O Si Si Si O O Si O Si O O Si O Si O Si O O O O O O O Si Si O Si O Si Si Si O O O Si Si O Si O O O O Si O O Si O O O O O O Si O O O O O Si O Hf O O O O Hf Hf Hf O O O O O Hf O Hf O Hf O O O O Hf Hf O O Hf O O O Hf Hf Hf O O O O Hf O O Hf O O Hf Hf O O O O O O O O Hf O Hf O O O O Hf O O O Hf Hf O Hf O O Hf O Y Y O O Ge O O Y Y Ge O Y O O Y O O O O O O", "tags": "010111000101001111101011001110110110000000100001010000011011101101010011221212221111212121112222121211121222112221121122122111121112122122211212111111111111111111111", "positions_angstrom": [[4.548, 9.423, 6.175], [9.914, 3.448, 9.237], [1.286, 8.733, 8.784], [0.47, 2.322, 9.673], [8.427, 7.076, 15.87], [4.107, 1.885, 10.908], [8.358, 1.677, 8.345], [8.595, 7.397, 7.638], [8.01, 4.345, 7.45], [3.967, 5.773, 9.991], [7.079, 8.586, 5.685], [10.313, 1.239, 10.726], [4.397, 6.359, 8.562], [4.321, 5.8, 7.065], [3.74, 8.177, 11.71], [3.695, 0.56, 11.805], [8.981, 8.414, 10.213], [7.611, 3.735, 10.648], [8.369, 5.065, 11.026], [0.946, 1.65, 8.327], [9.362, 7.264, 9.122], [2.76, 8.645, 8.096], [6.322, 1.228, 9.732], [7.483, 8.432, 15.936], [8.089, 6.135, 5.459], [7.242, 4.876, 6.106], [7.386, 6.254, 11.55], [3.36, 2.702, 9.696], [4.028, 9.65, 11.044], [6.336, 0.711, 5.203], [3.163, 7.021, 10.711], [3.45, 4.3, 9.657], [6.229, 2.314, 7.242], [2.955, 8.483, 13.066], [7.987, 2.522, 13.161], [0.662, 1.818, 6.716], [0.393, 9.435, 6.109], [3.767, 2.085, 8.177], [6.037, 2.273, 5.645], [2.039, 2.406, 6.14], [8.977, 3.139, 7.914], [6.831, 1.205, 8.243], [0.8, -0.004, 11.317], [0.237, 0.528, 5.81], [6.647, 10.227, 7.622], [4.456, 2.57, 5.504], [3.451, 2.866, 6.759], [8.844, 8.938, 11.802], [1.895, 8.942, 5.667], [9.059, 3.63, 13.583], [9.952, 2.892, 6.631], [6.951, 3.549, 5.133], [3.434, 4.455, 7.042], [9.718, 8.455, 5.516], [8.378, 7.651, 6.051], [4.523, 0.731, 13.196], [1.851, 2.695, 10.326], [3.227, 8.516, 6.522], [10.329, 9.628, 12.201], [9.388, 4.729, 12.347], [2.069, 0.61, 12.116], [3.613, 6.975, 6.195], [7.768, 10.096, 11.848], [5.086, 5.358, 11.055], [6.135, 9.835, 6.124], [9.108, 5.823, 9.797], [0.512, 7.299, 8.96], [5.834, 5.257, 13.455], [0.296, 9.447, 7.722], [5.799, 5.492, 6.499], [5.926, 6.188, 12.144], [1.4, 9.648, 10.092], [2.473, -0.136, 21.677], [6.308, 8.618, 21.198], [9.658, 8.637, 17.783], [1.105, -0.132, 23.15], [2.25, 6.888, 19.478], [10.31, 1.613, 22.777], [2.473, 6.864, 21.676], [10.31, 8.612, 22.78], [4.535, 1.593, 17.407], [7.465, 5.051, 17.542], [4.9, -0.003, 19.363], [8.093, 9.908, 15.88], [6.353, 6.867, 23.156], [8.827, 6.772, 18.0], [9.165, -0.137, 23.206], [6.078, 5.201, 19.073], [3.585, 1.614, 21.394], [1.005, 5.056, 19.034], [4.932, 3.534, 18.88], [10.167, 0.03, 19.241], [1.106, 6.866, 23.151], [9.165, 3.364, 23.204], [5.058, 8.612, 22.781], [7.722, 6.864, 21.682], [4.938, 5.5, 17.188], [1.058, 5.12, 21.193], [3.428, -0.044, 17.891], [8.833, 1.614, 21.394], [3.318, 7.426, 15.661], [7.412, 1.74, 17.644], [8.737, 3.396, 17.891], [2.473, 3.364, 21.676], [5.934, 8.705, 19.129], [9.164, 6.863, 23.207], [6.354, -0.134, 23.155], [8.834, 5.115, 21.393], [2.26, 3.097, 15.594], [5.96, 1.743, 19.024], [8.836, 8.613, 21.394], [6.354, 3.366, 23.156], [5.057, 5.113, 22.782], [2.448, 5.098, 17.573], [2.142, 3.319, 19.55], [5.058, 1.612, 22.783], [8.673, 0.016, 17.785], [7.507, 6.797, 19.566], [1.059, 8.618, 21.194], [6.307, 5.118, 21.199], [4.926, 6.897, 19.312], [1.105, 3.365, 23.149], [3.913, 3.365, 23.204], [7.126, 8.266, 17.552], [9.888, 1.682, 17.138], [11.358, 1.687, 19.12], [7.437, 3.433, 19.541], [7.722, -0.137, 21.683], [7.433, -0.21, 19.417], [10.28, 6.805, 19.394], [10.124, 3.301, 19.29], [3.913, -0.137, 23.205], [3.505, 6.904, 17.783], [1.058, 1.619, 21.192], [3.586, 8.614, 21.39], [2.211, -0.177, 19.542], [10.309, 5.114, 22.778], [7.722, 3.364, 21.682], [6.307, 1.619, 21.198], [3.873, 3.581, 16.998], [1.924, 8.566, 17.524], [3.912, 6.864, 23.204], [11.18, 8.651, 19.147], [3.585, 5.114, 21.392], [9.873, 6.631, 14.196], [4.998, 3.099, 13.336], [6.206, 7.961, 15.08], [1.932, 1.326, 17.471], [1.707, 3.981, 14.11], [10.6, 2.966, 13.995], [1.242, 5.588, 14.271], [0.995, 1.32, 15.563], [4.508, 9.14, 14.378], [1.931, 8.488, 15.686], [2.992, 3.588, 13.038], [6.513, 5.502, 15.498], [8.756, 7.814, 12.925], [10.888, 8.441, 15.041], [7.908, 1.579, 11.088], [5.22, 7.66, 12.306], [8.561, 4.581, 14.808], [4.533, 8.77, 17.589], [5.115, 3.593, 15.437], [10.007, 5.09, 17.553], [2.725, -0.37, 15.574]]}, "run_times": ["melt and quench of 2 cells with the learned potential PET-MAD, 64 runs (165 atoms): 2,286 to 6,324 s each on 4 vCPUs (AMD EPYC, Intel Xeon).", "r²SCAN relaxation, 128 runs (165 atoms): 93 to 1,275 s each on 16 vCPUs (AMD EPYC, Intel Xeon).", "HSE06 single point, 4 runs (165 atoms): 415 to 929 s each on 16 vCPUs (AMD EPYC, Intel Xeon)."]}